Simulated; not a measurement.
{"property": "nucleation of a metal on a surface: a small cluster, flat against heaped", "metal": "Rh", "atoms": 5, "substrate": "bare monoclinic WO₃(001)", "series": ["Rh clusters on bare monoclinic WO₃(001), by the number of atoms", "Clusters of 5 atoms on bare monoclinic WO₃(001), by the metal", "Clusters of 5 Rh atoms, by the substrate"], "slab": "The slab was cut from the bulk crystal, with 4 layers of octahedra, of which the lowest 2 are held. Half of the outer W keep their upright O. Its back is bare and relaxed. Its cell has 128 atoms. The crystal's relaxed lattice is up to 2.5% from the measured one (Acta Cryst. B 25, 1420), and the slab's W planes lie 3 to 4% further apart than in that relaxed crystal. A metal can give electrons to this oxide's low empty band. Its energies would then depend more on the cell, the k-mesh and any self-trapping, which weren't tested here.", "method": "Plane-wave PAW DFT, with a dipole correction, a 2×2 k-mesh and 0.03 eV of Gaussian smearing, from which the energies are extrapolated to none. r²SCAN+rVV10 (cutoff 570 eV) chose the structures. PBEsol (510 eV) and rev-vdW-DF2 (510 eV) relaxed those again wherever they give a value, with no wider search. All are on r²SCAN+rVV10's lattice. In the DFT code each final energy had a search for lower electronic states with collinear spins, which doesn't try every magnetic order. There is no spin–orbit, zero-point or thermal term, and no vibrations were calculated. The free atom is in each method's lowest state, which needn't be the real atom's.", "search": "The learned potentials PET-MAD-S v1.6.0 and PET-OMat-S v1.0.0 (with D3) and a third one relaxed 570 random, grown and altered starts, some of them as deep as the lone adatom, and any that split or came within 4.3 Å of its periodic image was dropped. r²SCAN+rVV10 at 450 eV on a 1×1 k-mesh shifted off Γ began to relax 36 of their low structures, and went on with 11, of which 3 had the full settings. A potential also chose some of the relaxations' steps, but every structure here ends on DFT's own forces (at most 0.06 eV/Å, or 0.08 in the other relaxed methods).", "definitions": "A cluster is heaped if an atom sits on top of others, or stands over 1.2 Å above one and clearly further from the slab, so an upright one counts. Any other is called flat, and can be tilted, puckered or even three-dimensional. Either may be a saddle. One under which a bond of the slab has parted counts apart, as reacted. Reactions, alloying and defects weren't searched for. But for their difference, the energies are of the lower of flat and heaped, and a positive binding is a gain.", "known_errors": "This method missed our own marks against measurements. In r²SCAN+rVV10, dimers' binding on metals had a median error of 47% (0.09 eV; always guessing the measured median gives 34%), too strong in 6 of 14, with the right sign in 10 of 11 changes over 0.1 eV. Lone atoms' binding, nearly all on metals, had a median error of 26% (0.53 eV; always guessing the measured median gives 15%), too strong in 21 of 26, with the right sign in 48 of 62 changes over 0.1 eV. Whether the flat cluster of six is the lower gave the observed wetting in 50 of 59 pairs, and wrongly said 'wets' in 9 and 'does not wet' in 0, while guessing that metals alone are wetted gets 50. No nitride, silica or passivated face was among these. A search of twice the effort from another seed, on 25 random pairs of this sort, ended over 0.1 eV lower for 8 of 129 structures and as much higher for 1 (by at most 1.2 eV, or 11% of that one's binding against free atoms). It found 6 forms that the first hadn't, and missed 3. With a denser mesh (and a metal one layer thicker) or a wider sheet, the binding per atom of 12 clusters of four against free atoms moved by at most 0.09 eV (2%). Heaped less flat moved by at most 0.11 eV (10% of its mean size), but for one case whose new search missed the lowest heap, by 2.0 eV.", "doubts": ["Some of these results are doubtful; see the notes after them."], "note": "Its flat form's atoms differ in height by 1.6 Å, so that form isn't a level layer.", "energies_eV": {"heaped less flat, for the whole cluster (positive if flat is lower)": {"r²SCAN+rVV10": -1.5, "PBEsol": -1.73, "rev-vdW-DF2": -1.82}, "binding per atom, against lone adatoms": {"r²SCAN+rVV10": 0.41, "PBEsol": 0.85, "rev-vdW-DF2": 0.88}, "binding of the last atom, against a lone adatom": {"r²SCAN+rVV10": 1.34, "PBEsol": 2.1, "rev-vdW-DF2": 1.96}, "energy per atom over the bulk metal": {"r²SCAN+rVV10": 1.89, "PBEsol": 1.91, "rev-vdW-DF2": 1.85}, "binding per atom, against free atoms": {"r²SCAN+rVV10": 3.9, "PBEsol": 4.77, "rev-vdW-DF2": 4.26}, "binding against two clusters, of 3 and 2 atoms": {"r²SCAN+rVV10": 2.48, "PBEsol": 3.15, "rev-vdW-DF2": 3.11}}, "agreement_on_the_sign": {"heaped less flat, for the whole cluster (positive if flat is lower)": "all 3 methods agree", "binding per atom, against lone adatoms": "all 3 methods agree"}, "structures_in_r²SCAN+rVV10": {"surface_cell_ang": [[10.42, 0.0], [-0.04, 10.42]], "flat": {"shape": "three-dimensional", "raised_atoms": 0, "distances_between_neighbours_ang": [2.32, 2.33, 2.35, 2.39, 2.43, 2.54], "each_atom's_nearest_in_the_slab_ang": ["O 2.11, O 2.18, O 2.25", "O 2.09", "O 2.19, O 2.33", "O 2.24, O 2.27", "O 2.13"], "heights_over_the_clean_slab's_highest_atom_but_H_ang": [-0.55, 1.06, 0.17, 0.32, 1.05], "largest_move_of_a_slab_atom_but_H_ang": 0.74, "bader_charge_e": 1.63, "atoms'_Hirshfeld_moments_muB": [0.7, 0.9, 1.1, 1.4, 0.6], "moment_of_the_cell_muB": 4.6, "work_function_eV": 4.91, "binding_within_the_cluster_lifted_off_and_frozen_eV": 12.02, "binding_of_that_frozen_cluster_to_the_slab_eV": 5.98, "distance_to_its_periodic_image_ang": 7.1, "atoms_from_its_middle_ang": ["Rh 0.02 1.88 -0.96", "Rh 1.31 0.61 0.65", "Rh -1.22 -1.53 -0.24", "Rh 1.13 -1.58 -0.09", "Rh -1.23 0.63 0.64"], "nearest_slab_atoms_ang": ["O 2.77 1.89 -0.11", "O -1.37 2.94 -2.15", "O -2.87 1.34 -0.52", "O 1.16 3.31 -2.14", "O -1.27 -2.23 -2.32", "O 1.32 -1.84 -2.31", "O 0.95 0.76 -2.67", "O 2.22 -3.54 -0.42", "O -2.92 -3.10 -0.45", "W 2.48 1.79 -1.87", "W -0.19 -0.74 -2.85", "O -1.71 0.34 -2.79", "W 2.43 -3.43 -2.15", "W -2.85 -3.36 -2.17", "W -0.29 4.46 -2.75", "W -2.94 1.75 -2.22"]}, "heaped": {"shape": "three-dimensional", "raised_atoms": 1, "distances_between_neighbours_ang": [2.36, 2.36, 2.37, 2.37, 2.49, 2.49, 2.52, 2.52], "each_atom's_nearest_in_the_slab_ang": ["O 3.96", "O 2.14, O 2.17", "O 2.10, O 2.18", "O 2.04", "O 2.03"], "heights_over_the_clean_slab's_highest_atom_but_H_ang": [2.38, 0.22, 0.17, 1.11, 1.13], "largest_move_of_a_slab_atom_but_H_ang": 0.32, "bader_charge_e": 1.46, "atoms'_Hirshfeld_moments_muB": [-0.6, 0.3, 0.4, 0.5, 0.4], "moment_of_the_cell_muB": 1.4, "work_function_eV": 4.43, "binding_within_the_cluster_lifted_off_and_frozen_eV": 13.05, "binding_of_that_frozen_cluster_to_the_slab_eV": 6.44, "distance_to_its_periodic_image_ang": 8.1, "atoms_from_its_middle_ang": ["Rh -0.56 0.04 1.38", "Rh -0.82 1.30 -0.78", "Rh -1.06 -1.05 -0.83", "Rh 1.09 -1.32 0.11", "Rh 1.35 1.03 0.13"], "nearest_slab_atoms_ang": ["O 2.59 2.03 -1.13", "O 2.27 -2.47 -1.10", "O -1.43 -1.14 -2.90", "O -0.96 1.50 -2.91", "O -2.67 2.42 -0.98", "O -2.33 -2.82 -1.00", "W -2.60 2.57 -2.74", "W -2.52 -2.75 -2.75", "W 0.09 -0.05 -3.47", "O 1.16 -1.54 -3.33"]}}, "lone_adatom": {"binding_against_the_free_atom_eV": {"r²SCAN+rVV10": 3.49, "PBEsol": 3.92, "rev-vdW-DF2": 3.38}, "in_r²SCAN+rVV10": {"each_atom's_nearest_in_the_slab_ang": ["O 2.09, O 2.23, O 2.28, O 2.37"], "heights_over_the_clean_slab's_highest_atom_but_H_ang": [-0.2], "largest_move_of_a_slab_atom_but_H_ang": 0.57, "bader_charge_e": 0.81, "atoms'_Hirshfeld_moments_muB": [1.7], "moment_of_the_cell_muB": 1.8, "work_function_eV": 5.88}}, "free_atom's_unpaired_electrons": {"r²SCAN+rVV10": 3.0, "PBEsol": 3.0, "rev-vdW-DF2": 3.0, "HSE06+D3(BJ)": 3.0}, "bulk_metal_cohesive_energy_eV": {"r²SCAN+rVV10": 5.79, "PBEsol": 6.67, "rev-vdW-DF2": 6.11}, "clean_slab_in_r²SCAN+rVV10": {"band_edges_from_the_vacuum_on_a_2x2_mesh_through_Gamma_eV": [-8.25, -6.91]}, "other_runs": "Those of the lone adatom, the clean slab and the other references are in this pair's record of two atoms, and each smaller cluster's in its own.", "notes_on_the_results": {"doubts": ["Under the flat cluster, a slab atom over 4.5 Å away moved by 0.5 Å, so its energy may include a change of the surface itself.", "The program questioned the state or energy of the lone adatom in HSE06+D3(BJ) (dispersion_reference_change), the flat cluster of 4 in HSE06+D3(BJ) (dispersion_reference_change), the heaped cluster of 4 in HSE06+D3(BJ) (dispersion_reference_change, excitonic_instability), the heaped cluster in r²SCAN+rVV10 (unconfirmed_state) and the clean slab in HSE06+D3(BJ) (dispersion_reference_change)."]}, "run_times": ["relaxations with a learned potential, and not DFT, 5 runs (133 atoms): 2 to 32 s each on one shared H100.", "search for a cluster's structures on the learned potential PET-MAD-S v1.6.0 (133 atoms): 1,590 s on 8 vCPUs (AMD EPYC).", "search for a cluster's structures on the learned potential PET-OMat-S v1.0.0 (133 atoms): 1,194 s on 8 vCPUs (AMD EPYC).", "r²SCAN+rVV10 points of a first look at a cluster, in the DFT code, 15 runs (133 atoms): 373 to 1,130 s each on 8 vCPUs (AMD EPYC, AMD EPYC 9755, Intel Xeon).", "r²SCAN+rVV10 points of a first look at a cluster (first steps chosen on PET-MAD-S v1.6.0, corrected to them), in the DFT code, 13 runs (133 atoms): 371 to 1,083 s each on 8 vCPUs (AMD EPYC, AMD EPYC 9755, Intel Xeon).", "r²SCAN+rVV10 points of a first look at a cluster (first steps chosen on PET-OMat-S v1.0.0, corrected to them), in the DFT code, 8 runs (133 atoms): 460 to 1,104 s each on 8 vCPUs (AMD EPYC, AMD EPYC 9755, Intel Xeon).", "r²SCAN+rVV10 points that relax a cluster (first steps chosen on PET-MAD-S v1.6.0, corrected to them), in the DFT code, 2 runs (133 atoms): 781 to 938 s each on 8 vCPUs (AMD EPYC, Intel Xeon).", "r²SCAN+rVV10 points that relax a cluster, in the DFT code, 5 runs (133 atoms): 342 to 3,401 s each on 8 vCPUs (AMD EPYC, AMD EPYC 9755, Intel Xeon).", "r²SCAN+rVV10 points that relax a cluster (first steps chosen on PET-OMat-S v1.0.0, corrected to them), in the DFT code, 4 runs (133 atoms): 1,812 to 4,051 s each on 8 vCPUs (AMD EPYC, Intel Xeon).", "r²SCAN+rVV10 points that relax a cluster, with the search for lower states, in the DFT code, 2 runs (133 atoms): 2,758 to 3,975 s each on 16 vCPUs (AMD EPYC).", "r²SCAN+rVV10 points that relax a cluster, with the search for lower states (first steps chosen on PET-MAD-S v1.6.0, corrected to them), in the DFT code (133 atoms): 3,926 s on 16 vCPUs (AMD EPYC).", "search for a cluster's structures at the lone adatom's depth, on the learned potential PET-MAD-S v1.6.0 (133 atoms): 308 s on 16 vCPUs (Intel Xeon).", "search for a cluster's structures at the lone adatom's depth, on the learned potential PET-OMat-S v1.0.0 (133 atoms): 351 s on 16 vCPUs (AMD EPYC).", "PBEsol points that relax a cluster, with the search for lower states, in the DFT code (133 atoms): 1,980 s on 16 vCPUs (AMD EPYC).", "rev-vdW-DF2 points that relax a cluster, with the search for lower states, in the DFT code, 2 runs (133 atoms): 1,351 to 2,281 s each on 16 vCPUs (AMD EPYC).", "r²SCAN+rVV10 single points of a cluster lifted off its slab, with the search for lower states, in the DFT code, 2 runs (5 atoms): 478 to 711 s each on 8 vCPUs (AMD EPYC, Intel Xeon).", "PBEsol points that relax a cluster, with the search for lower states (first steps chosen on PET-MAD-S v1.6.0, corrected to them), in the DFT code (133 atoms): 1,147 s on 16 vCPUs (AMD EPYC).", "rev-vdW-DF2 points that relax a cluster, with the search for lower states (first steps chosen on PET-MAD-S v1.6.0, corrected to them), in the DFT code (133 atoms): 3,894 s on 16 vCPUs (Intel Xeon)."]}